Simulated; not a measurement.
{"formula": "Sr2MnCrN4", "space_group": "Pmmn", "property": "orbital make-up of the electronic states", "method": {"name": "r²SCAN, with Löwdin's projections of the states", "program": "our DFT code", "known_error": "In our tests on 61 crystals, our DFT code and VASP agreed within 0.05 eV on a centre and 1 point on a share nine times in ten, but another choice of orbitals often changes a share by 10 to 60% of itself, and typically moves a centre by 0.1 eV, or by 0.3 for an early metal's d and 0.7 for a metal's p."}, "notes": ["Our DFT code projects the states on free atoms' orbitals, made orthogonal by Löwdin's method, and our own script averages over energy, so counts and shares are approximate.", "A shell's centre is the mean energy of the middle 80% of its filled states, over all its element's atoms, and its marks are the means around their 10% and 90% points. Its count includes its share of the bonds, so a formally empty shell has one too.", "What a shell has below the lowest energy that is counted, as in the 2s bands of N, O and F, is left out, so its count can be short.", "Energies are from the valence-band top, and states are counted down to −12 eV. A shell may have gaps between its marks, so its centre is a mean and needn't be a level. Weight in a distant band can pull a mark far out, and the centre too.", "The shares of the highest filled and the lowest empty state are means over any states that are degenerate with them. Those within 0.3 eV can differ, since a flatter band nearby can outweigh that state.", "The rest of the states lies in shells that aren't named, such as most elements' outer s, or in no orbital, as between the atoms. Most metals' empty p shells aren't projected on, so their neighbours' counts and shares take in part of that weight.", "The empty d shell of Sr is projected on for the shares, and not for the counts.", "The d shell of Sr is wide enough to take in part of the neighbours' states, so its weight in the filled states can be too high.", "The remaining notes are on the crystal's structure and ground state.", "r²SCAN can choose the wrong magnetic order, or give one to a crystal that really has none."], "caution": "The crystal's structure or ground state is in some doubt; see the notes after the results.", "structure": {"origin_choice": 2, "cell": {"a": 5.661, "b": 6.902, "c": 6.018}, "sites": [["Sr", "4e", 0.25, 0.0026, 0.2531], ["Mn", "2a", 0.25, 0.25, 0.7143], ["Cr", "2b", 0.25, 0.75, 0.6852], ["N", "4e", 0.25, 0.5291, 0.8323], ["N", "4f", 0.5083, 0.25, 0.491]], "relaxed_in": "r²SCAN", "starting_structure": "a calculated one from the Alexandria database"}, "values": {"filled_shells": {"Mn 3d": {"electrons_per_atom": 5.3, "centre_eV": -2.78, "lower_mark_eV": -4.8, "upper_mark_eV": -0.6}, "Cr 3d": {"electrons_per_atom": 4.3, "centre_eV": -4.1, "lower_mark_eV": -5.1, "upper_mark_eV": -1.7}, "N 2p": {"electrons_per_atom": 4.3, "centre_eV": -3.2, "lower_mark_eV": -4.9, "upper_mark_eV": -0.9}}, "shares_within_0.3_eV_of_the_valence_band_top_percent": {"N 2p": 47, "Mn 3d": 30, "Cr 3d": 10, "Sr 4d": 6, "the rest": 7}, "shares_within_0.3_eV_of_the_conduction_band_bottom_percent": {"Cr 3d": 46, "N 2p": 16, "Mn 3d": 14, "Sr 4d": 14, "the rest": 10}, "shares_of_the_highest_filled_state_percent": {"N 2p": 50, "Mn 3d": 27, "Cr 3d": 8, "Sr 4d": 5, "the rest": 9}, "shares_of_the_lowest_empty_state_percent": {"Cr 3d": 49, "Sr 4d": 18, "N 2p": 12, "Mn 3d": 10, "the rest": 12}}, "ground_state": {"method": "r²SCAN", "program": "our DFT code", "energy_above_hull_meV_per_atom": 73, "magnetic_order": "antiferromagnetic"}, "notes_on_the_results": {"notes": ["The remaining notes are on the crystal's structure and ground state.", "Without a U, the gap in r²SCAN of a compound with moments on an open d shell can be several times too narrow."]}, "run_times": {"this_property": ["Our DFT code, r²SCAN single point with density of states, 2 runs (32 atoms, 80 k-points, 8×8×8 k-mesh for the density of states, spin-polarised): 1.9 to 3.1 min each on 16 vCPUs.", "Of these, the runs added for the analysis of the shells (methods run: r²SCAN) used 50 vCPU-minutes.", "Of these, the runs added for the analysis of the band edges (methods run: r²SCAN) used 30 vCPU-minutes.", "A calculation may also rest on runs that weren't added for it."]}}